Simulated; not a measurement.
{"formula": "SrAg11Zn", "space_group": "C2/m", "property": "relaxed structure and formation energy", "method": {"name": "r²SCAN", "program": "dft", "known_error": "On alloys and other crystals with few anions or none in our tests, it missed measured formation enthalpies by 0.05 eV per atom and volumes by 1.5% on average. Its competing phases and elements may have used any of our builds. Put on one zero, their energies agreed within 0.13 meV per atom in nine of ten, but about one magnetic run in fifty ended in another state."}, "notes": ["A learned potential took the relaxation's first steps, and DFT finished it. No distortion of lower symmetry was looked for, except any that an order of spins or orbitals brings, so the crystal may be unstable against one.", "The hull is built from a list of measured and predicted phases of these elements, in the same method. Most of those were relaxed by a learned potential and then loosely by DFT, which in a few left the potential's cell as it was.", "In our tests the cohesive energies of 22 transition metals missed by 0.4 eV per atom on average, and a compound carries its elements' errors in proportion.", "The states at the Fermi level are averaged over about 0.1 eV.", "A label such as Ag1 counts that element's sites, in the structure's order.", "The formation energy is relative to fcc Sr (ferromagnetic in r²SCAN, unlike the real metal; the moments lower that metal by about 8 meV per Sr atom), fcc Ag and hcp Zn.", "Our list of phases has no other structure of this formula, so none was compared."], "structure": {"cell": {"a": 5.435, "b": 13.424, "c": 7.188, "beta": 109.72}, "sites": [["Sr", "2a", 0, 0, 0], ["Ag", "2c", 0, 0, 0.5], ["Ag", "4e", 0.25, 0.25, 0], ["Ag", "8j", 0.0986, 0.3908, 0.2272], ["Ag", "8j", 0.1619, 0.1773, 0.3538], ["Zn", "2d", 0, 0.5, 0.5]], "relaxed_in": "r²SCAN", "before_relaxation": {"source": "a calculated one from the Alexandria database", "space_group": "C2/m", "cell": {"a": 5.494, "b": 13.544, "c": 7.304, "beta": 110.09}, "sites": [["Sr", "2a", 0, 0, 0], ["Ag", "2c", 0, 0, 0.5], ["Ag", "4e", 0.25, 0.25, 0], ["Ag", "8j", 0.1002, 0.3911, 0.2267], ["Ag", "8j", 0.1643, 0.1771, 0.3534], ["Zn", "2d", 0, 0.5, 0.5]]}}, "values": {"formation_energy_eV_per_atom": -0.085, "energy_above_hull_meV_per_atom": 12, "cohesive_energy_eV_per_atom": 2.76, "band_gap_eV": 0.0, "states_at_fermi_level_per_eV_per_atom": 0.29, "unenhanced_sommerfeld_coefficient_mJ_per_K2_per_mol_of_atoms": 0.69, "density_g_per_cm3": 9.01, "volume_Å3_per_atom": 18.99, "magnetic_order": "none", "dimensions_of_bonding": 3, "is_polar": false, "nearest_neighbours_Å": {"Ag–Zn": 2.64, "Ag–Ag": 2.72, "Sr–Ag": 3.38}, "neighbours": {"Sr": "18 Ag at 3.38 to 3.62 Å and 2 Zn at 3.70 Å", "Ag1": "2 Zn at 2.72 Å, 8 Ag (4 at 2.80 and 4 at 2.86 Å) and 2 Sr at 3.59 Å [icosahedron]", "Ag2": "10 Ag at 2.72 to 2.93 Å and 2 Sr at 3.62 Å [icosahedron]", "Ag3": "1 Zn at 2.64 Å, 9 Ag at 2.78 to 3.07 Å and 2 Sr at 3.44 and 3.46 Å [distorted icosahedron]", "Ag4": "11 Ag at 2.79 to 3.35 Å, 1 Zn at 2.97 Å and 1 Sr at 3.38 Å", "Zn": "10 Ag (4 at 2.64, 2 at 2.72 and 4 at 2.97 Å) and 2 Sr at 3.70 Å [icosahedron]"}, "lowest_mixture_of_other_formulas": [{"formula": "Ag", "share_of_atoms": 0.359}, {"formula": "SrAg9Zn3", "space_group": "C2/m", "share_of_atoms": 0.333, "formation_energy_eV_per_atom": -0.123, "structure_is_from": "Alexandria"}, {"formula": "SrAg5", "space_group": "P6/mmm", "share_of_atoms": 0.308, "formation_energy_eV_per_atom": -0.181, "structure_is_from": "the Materials Project"}], "energy_above_that_mixture_meV_per_atom": 12}, "notes_on_the_results": {"notes": ["The relaxed crystal is itself among the listed phases, one from Alexandria.", "No lower state came from starting with parallel spins."]}, "run_times": {"relaxation_and_ground_state": ["The learned potential PET-MAD, first guess at the structure, which DFT may not use (13 atoms): 15 s on 4 vCPUs (AMD EPYC).", "r²SCAN single point, 2 runs (13 atoms): 24 s (45 k-points, spin-polarised) and 29 s (160 k-points, light settings) on 4 vCPUs.", "r²SCAN single point, 3 runs (13 atoms): from 11 s (160 k-points, spin-polarised, light settings) to 28 s (420 k-points) on 16 vCPUs (AMD EPYC), summing to 52 s.", "r²SCAN relaxation, 2 runs (13 atoms): 16 s (192 k-points, 4 steps) and 44 s (420 k-points, 5 steps) on 16 vCPUs (AMD EPYC).", "r²SCAN single point with band energies (13 atoms, 192 k-points, bands at 294 k-points): 56 s on 16 vCPUs (Intel Xeon).", "Together these used 49 vCPU-minutes."]}}